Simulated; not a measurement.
{"formula": "CaIrO3", "space_group": "Cmcm", "property": "surface energy and work function", "of": {"face": "(1 0 0)", "termination": "CaIrO3, with CaIrO3 at 1.59 Å beneath it as cut"}, "method": {"name": "r²SCAN on a slab", "program": "dft", "known_error": "In our r²SCAN tests on four faces of Fe and Ni, work functions were 0.25 to 1.0 eV too low, and Fe's mean surface energy matched measurement; other magnets' are untested."}, "notes": ["The slab was started in the crystal's magnetic order, and no other was tried at the face.", "The surface stress is rough: in our test on one face of a metal, it went from 0.8 to 1.9 N/m with the mesh and the thickness.", "The moments are sizes, for each element's outermost atoms, however deep those lie. Each is within a sphere whose radius is about 0.4 of its atom's shortest bond, so a change in that bond at the face changes the value by that alone.", "The cut breaks 16.8 Ca–O (2.32 to 2.47 Å) and 11.2 Ir–O (2.04 Å) bonds per nm², for the two new faces together.", "The slab is bare and stoichiometric. A learned potential (PET-OMat) chose its cut and starting positions, from which r²SCAN relaxed it. A reconstruction may have been missed, and no other thickness was tried.", "The values leave out spin–orbit coupling.", "The remaining notes are on the crystal's structure and ground state.", "Without a U, r²SCAN can turn an insulating oxide or halide with moments into a metal.", "The magnetic orders were compared without spin–orbit coupling, which is strong on Ir, and can change which is lowest.", "r²SCAN can give a metal moments that are too large, or that the real one lacks, and can choose the wrong order."], "caution": "Some of these results are doubtful; see the notes after them.", "values": {"surface_energy_J_per_m2": 2.13, "work_function_eV": 4.04, "tensile_surface_stress_averaged_over_directions_N_per_m": -0.2, "outer_atoms_move_out_from_slab_middle_A": {"Ir": -0.05, "O": {"least": -0.27, "greatest": 0.64}, "Ca": 0.05}, "moment_within_spheres_of_topmost_atoms_μB": {"Ir": 0.15}, "their_moment_within_spheres_in_the_crystal_μB": {"Ir": 0.41}}, "structure": {"cell": {"a": 3.17, "b": 9.777, "c": 7.288}, "sites": [["Ca", "4c", 0, 0.2483, 0.25], ["Ir", "4a", 0, 0, 0], ["O", "4c", 0, 0.9217, 0.25], ["O", "8f", 0, 0.3745, 0.5506]], "relaxed_in": "r²SCAN", "starting_structure": "a measured one from the Crystallography Open Database", "slab": {"atoms": 140, "thickness_A": 11.1, "surface_cell": {"a": 9.78, "b": 14.58, "gamma": 90.0}}}, "ground_state": {"method": "r²SCAN", "program": "dft", "energy_above_hull_meV_per_atom": 0, "magnetic_order": "antiferromagnetic", "kind_of_order_is_decided_in_this_method": false}, "notes_on_the_results": {"notes": ["Relaxing moves O atoms by up to 1.4 Å, so the values are of a face that has rearranged, and may no longer end as it was cut.", "The remaining notes are on the crystal's structure and ground state.", "Learned potentials relaxed some other structures of this formula and put them higher, and DFT didn't calculate them, so one may still be lower.", "The magnetic order is undecided, since the lowest states are too close to rank with confidence.", "Spin–orbit coupling takes the ground state's density of states at the Fermi level from 0.24 to 0.34 per eV per atom."]}, "run_times": {"this_property": ["The learned potential PET-OMat, first guess at the structure, which DFT may not use (20 atoms): 8 s on 4 vCPUs (AMD EPYC).", "The learned potential PET-OMat, screening and relaxations of candidate slabs, 6 runs: from 9 s (at most 96 atoms) to 3.3 min (at most 155 atoms, 6 faces) on 16 vCPUs, summing to 9.7 min.", "r²SCAN relaxation in a fixed cell, 3 runs (spin-polarised, cell with vacuum): from 8.0 min (20 atoms, 144 k-points, 6 steps) to 3.3 h (140 atoms, 12 k-points, 6 steps) on 16 vCPUs, summing to 4.3 h.", "r²SCAN single point, 5 runs (spin-polarised): from 2.6 min (20 atoms, 990 k-points) to 84 min (80 atoms, 54 k-points, cell with vacuum) on 16 vCPUs, summing to 99 min.", "r²SCAN single point (140 atoms, 24 k-points, spin-polarised, cell with vacuum): 29 min on 32 vCPUs (AMD EPYC).", "Together these used 113 vCPU-hours.", "These runs were for 3 cuts of its faces together."]}}